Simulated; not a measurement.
{"formula": "C2I2F4", "space_group": "P2_1/c", "property": "effective masses", "method": {"name": "r²SCAN+rVV10 without spin–orbit coupling or phonons, as the bare bands' conductivity masses, averaged over each edge's carriers at 300 K", "program": "The DFT code and BoltzTraP2 26.3.1"}, "notes": ["A carrier's mass is the harmonic mean over directions.", "The distance to the next band is the least at one k-point, among the states within 0.1 eV of the edge.", "Spin–orbit coupling on its heavy atoms can change the masses markedly.", "Coordinates of k are in the reciprocal axes of the conventional cell.", "The remaining notes are on the crystal's structure and ground state.", "In a crystal of molecules, the gap in r²SCAN+rVV10 was typically 35 to 45% narrower than by G₀W₀ in our tests.", "With spin–orbit coupling a gap in r²SCAN+rVV10 is usually too narrow, so it needn't be nearer the real one than the gap without."], "caution": "Some of these results are doubtful; see the notes after them.", "structure": {"cell": {"a": 6.505, "b": 5.833, "c": 9.496, "beta": 118.46}, "sites": [["C", "4e", 0.0801, 0.0468, 0.4676], ["I", "4e", 0.3149, 0.1885, 0.1256], ["F", "4e", 0.0509, 0.6359, 0.178], ["F", "4e", 0.2092, 0.6238, 0.9567]], "relaxed_in": "r²SCAN+rVV10", "starting_structure": "a calculated one from the Materials Cloud three-dimensional crystals database, as copied in the data set Massive Atomic Diversity"}, "values": {"electron_mass_mₑ": 1.2, "electron_masses_by_direction_mₑ": {"at 15° from the normal to the bc plane": 0.67, "along b": 1.1, "at 15° from c": 15}, "electron_density_of_states_mass_mₑ": 2.9, "effective_density_of_conduction_states_at_300_K_per_cm3": 1.3e+20, "conduction_bottom_at": "near k = (0.48, 0.23, 0.02)", "distance_to_the_next_conduction_band_eV": 0.45, "hole_mass_mₑ": 3.5, "hole_masses_by_direction_mₑ": {"at 16° from the normal to the bc plane": 1.8, "along b": 4.2, "at 16° from c": 14}, "hole_density_of_states_mass_mₑ": 8.5, "effective_density_of_valence_states_at_300_K_per_cm3": 6.2e+20, "valence_top_at": "near k = (0.05, 0.1, −0.11)", "distance_to_the_next_valence_band_eV": 0.0}, "ground_state": {"method": "r²SCAN+rVV10", "program": "dft", "energy_above_hull_meV_per_atom": 262, "magnetic_order": "none"}, "notes_on_the_results": {"on_the_method": {"known_error": "We have no test on crystals of molecules or on bands as narrow as its holes', whose masses depend strongly on the functional, and whose real carriers often hop as small polarons."}}, "run_times": {"this_property": ["r²SCAN+rVV10 single point with band energies, 5 runs (16 atoms, 36 k-points): from 8 s (bands at 53 k-points) to 25 s (bands at 320 k-points) on 16 vCPUs (Intel Xeon), summing to 97 s.", "r²SCAN+rVV10 single point with band energies, 2 runs (16 atoms, 36 k-points): 9 s (bands at 5 k-points) and 11 s (bands at 2 k-points) on 4 vCPUs (Intel Xeon).", "BoltzTraP2, band interpolation and Boltzmann transport (16 atoms, 7 bands, 575 irreducible k-points): 16 s on 4 vCPUs (AMD EPYC).", "Together these used 28 vCPU-minutes."]}}